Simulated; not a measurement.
{"formula": "CuAlTe2", "space_group": "I-42d", "property": "point defect", "of": {"defect": "Al on Cu's site"}, "method": {"name": "HSE06 supercell at one k-point, with the atoms held where r²SCAN+rVV10 left them after a search in PBEsol, and corrected for its size", "program": "VASP 6.6.1, with our DFT code for the band gap and the permittivities, and pydefect 0.10.1 for the correction", "known_error": "This sort of defect wasn't checked systematically, but donors' levels deeper than 0.1 eV were 0.3 eV from measured ones on average, and anion vacancies' 0.5 eV."}, "notes": ["Charges from +2 to −4 were calculated, in a supercell of 48 atoms whose images lie 11.2 Å apart. There, at one mean-value k-point, away from Γ, VASP relaxed 22 defect structures with PBEsol, and then, with r²SCAN+rVV10, the best at each charge that the defect held. A relaxation stops, often at its first step in the second functional, once it is predicted to gain under 4 meV more in the first or 8 meV in the second, and that gain is counted. One that runs out of steps may have up to 50 meV left. The size correction (after Kumagai and Oba) uses a static permittivity of 9.9 to 10.3 by axis.", "The remaining notes are on the crystal's structure and ground state.", "r²SCAN+rVV10 puts Cu's and Ag's filled d levels too high, so such a compound's gap is typically 0.6 to 1.1 eV too narrow, and can close.", "With spin–orbit coupling a gap in r²SCAN+rVV10 is usually too narrow, so it needn't be nearer the real one than the gap without."], "caution": "Some of these results are doubtful; see the notes after them.", "structure": {"cell": {"a": 6.014, "c": 11.955}, "sites": [["Cu", "4a", 0, 0, 0], ["Al", "4b", 0, 0, 0.5], ["Te", "8d", 0.2408, 0.25, 0.125]], "relaxed_in": "r²SCAN+rVV10", "starting_structure": "a calculated one from the Materials Project"}, "values": {"host_band_gap_eV": 2.26, "stable_charges": [2, 0, -1, -4], "further_charges_may_be_stable": true, "transition_levels": [{"charges": "+2/0", "above_valence_band_eV": 1.11, "below_conduction_band_eV": 1.16}, {"charges": "0/-1", "above_valence_band_eV": 2.21, "below_conduction_band_eV": 0.05}, {"charges": "-1/-4", "above_valence_band_eV": 2.23, "below_conduction_band_eV": 0.03}]}, "ground_state": {"method": "r²SCAN+rVV10", "program": "our DFT code", "energy_above_hull_meV_per_atom": 0, "magnetic_order": "none"}, "notes_on_the_results": {"notes": ["VASP then ran HSE06 on seven of the defect's structures and on the perfect cell, with the atoms held. Those are the states that were stable in r²SCAN or might become so, and the hybrid hasn't tested any other charge. The valence-band top is the perfect cell's highest level, moved by r²SCAN's step from its k-point to the true top, and the gap of 2.3 eV is HSE06's by our DFT code. These values leave out spin–orbit coupling, which narrows the ground state's gap by 0.16 eV.", "As the Fermi level rises through the gap, the defect's charge goes from +2 to 0, then −1, then −4. (+2/0) lies 1.11 eV above the valence-band top and 1.16 eV below the conduction-band bottom. It takes more than one electron at once (negative U), and there the charge +1 lies 0.39 eV higher. (0/−1) lies 2.21 eV above the valence-band top and 0.05 eV below the conduction-band bottom. (−1/−4) lies 2.23 eV above the valence-band top and 0.03 eV below the conduction-band bottom. It takes more than one electron at once (negative U), and there the charge −2 lies 0.07 eV higher and −3 lies 0.31 eV higher.", "Counting from the valence-band top, the study from r²SCAN+rVV10's energies, in the same gap, has (+2/0) at 1.11 eV; (0/−4) at 2.22 eV.", "At a charge of +2, it has 4 Te at 2.63 Å, where Cu had 4 Te at 2.57 Å. At a charge of 0, it has 1 Cu at 2.68 Å, 3 Te at 2.76 to 2.88 Å and 2 Al at 2.79 to 2.85 Å, where Cu had 4 Te at 2.57 Å, and lies 2.1 Å off the site. At a charge of −1, with one unpaired electron and 51% of the atoms' spin on two Al and two Te, it has 2 Al at 2.62 to 2.83 Å, 1 Cu at 2.65 Å and 3 Te at 2.81 to 2.84 Å, where Cu had 4 Te at 2.57 Å, and lies 2.1 Å off the site. At a charge of −4, it has 3 Al at 2.63 to 2.76 Å and 3 Te at 2.76 Å, where Cu had 4 Te at 2.57 Å, and lies 1.6 Å off the site, and one Te atom has moved 1.0 Å away from the defect's site.", "At a charge of −4 at least one starting structure didn't settle, or rearranged the whole cell, and is left out. That near the conduction-band bottom, and at so high a charge, (−1/−4) may not lie in the gap at all, given the error of the correction for the cell's size.", "At a charge of 0 and −1 it has moved so far that it is really an interstitial beside a vacancy. This Al has its usual valence at a charge of +2, so at −4 the last electrons may be trapped on the host's atoms beside it. Only the nearest neighbours are listed, so longer bonds may be left out."]}, "run_times": {"this_property": ["Our DFT code, r²SCAN single point, 2 runs (8 atoms): 8 s (75 k-points) and 12 s (200 k-points) on 4 vCPUs (AMD EPYC).", "Our DFT code, r²SCAN single point with band energies, 3 runs (8 atoms): from 6 s (5×5×5 k-mesh, bands at 4 k-points) to 10 s (75 k-points, bands at 49 k-points) on 4 vCPUs (AMD EPYC), summing to 23 s.", "Our DFT code, HSE06 single point with band energies (8 atoms, 75 k-points, bands at 4 k-points): 73 s on 16 vCPUs (AMD EPYC).", "Our DFT code, r²SCAN DFPT Γ-point phonons, permittivity and Born charges with their ground state (8 atoms, 75 k-points, 7×7×7 k-mesh for the density and further k-points of its own for the field's response): 46 s on 16 vCPUs (AMD EPYC).", "pydefect, finite-size charge corrections, 31 runs: 2 to 3 s each on 4 vCPUs, summing to 73 s.", "Its runs, timed or not, include those on the perfect crystal, and the semilocal search for the defect's structures."]}}